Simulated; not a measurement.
{"material": "Fm-3m Rh(111) on R-3c Zr₃O(0001)", "family": "joints between two conductors", "design": {"substrate": "Zr3O", "film": "Rh", "fit": 1}, "method": "One abrupt interface between two stoichiometric slabs in vacuum, at 0 K, with the film strained to the substrate. Indices are on the axes of each space group's standard setting. Each crystal was relaxed beforehand in r²SCAN+rVV10 in VASP. The learned potential PET-MAD ranked its faces and endings, and with D3 chose the arrangement, and but for magnetic metals and some other magnets set the film's thinning and inner displacements and each slab's far face, which DFT holds as they are. r²SCAN+rVV10 in our DFT code (PAW, 480 eV, dipole correction) relaxed up to 6 Å on each side of the interface, and the same atoms of each slab alone, for up to three pairs of endings. The values are those of the pair with the highest work of separation less the cost of its two cuts, which is the potential's less what the bare slabs gain in DFT.", "check_against_measurements": {"summary": "The works were compared with published values for 30 pairs. The 6 pairs of solid elements, whose values rest on estimated surface energies, were 0.27 J/m² off (root mean square), but the 24 of a metal on a carbide, nitride or boride, mostly measured as liquid drops and then raised by 28% (the median by which the solid metals' calculated surface energies exceed their liquids' measured surface tensions), were 1.3 J/m² too high on average, and their differences hardly beat predicting none (1.15 against 1.26 J/m²). The work functions of 41 faces, nearly all of elements, were 0.31 eV off, and 0.11 eV too low on average. Works between other compounds, and the distance, are unchecked. About a fifth of the library was added after this comparison: most of its magnets, ordered alloys and semimetals, every crystal of over 24 atoms, and those with Pr, Nd or a noble gas.", "properties": {"work of separation": {"bar": "missed, with an error in a change of 1.18 J/m², against a bar of 0.45 and 1.44 for predicting no change", "least_change_taken_as_resolved": "1.45 J/m²"}, "contact potential": {"bar": "missed, with an error in a change of 0.41 eV, against a bar of 0.30 and 0.82 for predicting no change", "least_change_taken_as_resolved": "0.45 eV"}}}, "warnings": ["Nothing tests how far the two crystals would react in time, or whether this interface could be grown. Other faces, endings or oxygen contents can give very different values."], "substrate": {"formula": "Zr3O", "space_group": "R-3c", "lattice_lengths_A": [5.644, 5.644, 15.541], "face": "(0001)", "cells_in_the_ending": 1, "outer_planes_before_relaxing": "Zr₃, O at 1.3 Å, Zr₃ at 2.6 Å", "on_the_relaxed_bare_face": "each element's outermost atom lies at a depth of 0.0 Å for Zr and 1.3 Å for O", "bare_work_function_eV": 4.39}, "film": {"formula": "Rh", "space_group": "Fm-3m", "lattice_lengths_A": [3.795, 3.795, 3.795], "face": "(111)", "cells_in_the_ending": 1, "outer_planes_before_relaxing": "Rh, Rh at 2.2 Å", "note": "The lattice lengths are the unstrained crystal's, and the bare levels the strained film's.", "bare_work_function_eV": 5.2}, "fit": "13 cells of Rh(111) on 3 of Zr₃O(0001), with [13-4] along [10-10], in 82.8 Å² and 138 atoms; the film is strained by +1.0% and +1.0% in the plane and −0.4% along its normal", "values": {"work_of_separation_J_per_m2": 5.75, "shortest_distance_across_A": 2.42, "contact_potential_eV": 0.81}, "standard_errors": {}, "definitions": {"work_of_separation_J_per_m2": "The energy to part the interface into two relaxed slabs, with the film still strained.", "shortest_distance_across_A": "The shortest distance between an atom of the substrate and one of the film.", "contact_potential_eV": "The film's work function less the substrate's, on the bare faces that join."}, "search": ["the learned potential PET-MAD, with D3's dispersion, relaxed 64 placings of 2 pairs of endings, and has a work of separation of 5.79 J/m² for this one", "Zr₃O ends, before relaxing and in one cell of its face, in Zr₃, O at 1.3 Å, Zr₃ at 2.6 Å"], "other_endings": [], "bonding": "shortest distance across 2.42 Å (Rh–Zr, the film's atom first); contacts within 1.17 times their covalent radii and 0.7 Å of both atoms' shortest: Rh–Zr 30.2 per nm² at 2.42–3.14 Å", "structure": {"cell_A": [[0.0, 9.775, 0.0], [-8.465, -4.888, 0.0], [0.0, 0.0, 38.4]], "symbols": "O Zr Zr Zr O Zr Zr Zr O Zr Zr Zr O Zr Zr Zr O Zr Zr Zr O Zr Zr Zr O Zr Zr Zr O Zr Zr Zr O Zr Zr Zr O Zr Zr Zr O Zr Zr Zr O Zr Zr Zr O Zr Zr Zr O Zr Zr Zr O Zr Zr Zr Rh Rh Rh Rh Rh Rh Rh Rh Rh Rh Rh Rh Rh Rh Rh Rh Rh Rh Rh Rh Rh Rh Rh Rh Rh Rh Rh Rh Rh Rh Rh Rh Rh Rh Rh Rh Rh Rh Rh Rh Rh Rh Rh Rh Rh Rh Rh Rh Rh Rh Rh Rh Rh Rh Rh Rh Rh Rh Rh Rh Rh Rh Rh Rh Rh Rh Rh Rh Rh Rh Rh Rh Rh Rh Rh Rh Rh Rh", "substrate_atoms": 60, "positions_from_the_learned_potential_A": [[-2.82, 1.63, 7.06], [-4.63, 1.65, 8.07], [-1.94, 0.04, 8.06], [-1.89, 3.18, 8.07], [-5.64, 3.25, 9.34], [-6.61, 4.83, 10.59], [-6.53, 1.63, 10.59], [-3.79, 3.3, 10.59], [-0.0, 0.0, 11.87], [-1.86, 0.04, 13.17], [-1.93, 3.26, 13.17], [-4.68, 1.59, 13.17], [-2.82, 1.63, 14.45], [-3.78, 3.24, 15.72], [-3.71, 0.01, 15.75], [-0.97, 1.67, 15.75], [-5.64, 3.25, 16.95], [-7.47, 3.15, 18.33], [-4.64, 1.7, 18.34], [-4.75, 4.88, 18.32], [-5.64, 6.51, 7.06], [-7.46, -3.24, 8.07], [-4.76, 4.93, 8.06], [-4.71, -1.71, 8.07], [-8.46, -1.63, 9.34], [-0.97, 4.83, 10.59], [-0.89, 1.63, 10.59], [-6.61, -1.59, 10.59], [-2.82, 4.89, 11.87], [-4.68, 4.93, 13.17], [-4.75, -1.63, 13.17], [-7.5, -3.3, 13.17], [-5.64, 6.51, 14.45], [-6.62, -1.68, 15.72], [-6.56, 4.87, 15.73], [-3.79, 6.57, 15.74], [-8.46, -1.64, 17.02], [-1.85, 3.31, 18.35], [-7.51, -3.29, 18.32], [-7.51, -0.02, 18.32], [-8.46, 1.63, 7.06], [-1.81, 6.53, 8.07], [-7.58, 0.04, 8.06], [-7.54, 3.18, 8.07], [-2.82, 8.14, 9.34], [-3.79, -0.06, 10.59], [-3.71, 6.51, 10.59], [-0.97, 8.19, 10.59], [-5.64, 0.0, 11.87], [-7.5, 0.04, 13.17], [-7.57, 3.26, 13.17], [-1.86, 6.48, 13.17], [-8.46, 1.63, 14.46], [-0.97, 8.1, 15.76], [-0.89, 4.89, 15.75], [-6.58, 1.65, 15.72], [-2.83, -1.6, 17.03], [-4.74, -1.58, 18.32], [-2.01, 6.49, 18.33], [-1.83, 0.03, 18.35], [-3.78, 3.57, 31.34], [-2.27, 3.95, 29.22], [-3.35, 5.08, 27.07], [-3.78, 3.57, 24.86], [-2.27, 3.92, 22.7], [-3.24, 5.01, 20.41], [-5.74, 1.69, 31.34], [-4.22, 2.07, 29.22], [-5.3, 3.2, 27.07], [-5.75, 1.69, 24.87], [-4.26, 2.07, 22.71], [-5.35, 3.25, 20.44], [-3.13, 0.94, 31.34], [-1.61, 1.31, 29.22], [-2.7, 2.45, 27.07], [-3.15, 0.95, 24.89], [-1.64, 1.33, 22.79], [-2.85, 2.29, 20.43], [-7.69, -0.19, 31.34], [-6.17, 0.19, 29.22], [-7.26, 1.32, 27.07], [-7.69, -0.19, 24.88], [-6.18, 0.18, 22.7], [-7.2, 1.38, 20.44], [-5.09, -0.94, 31.34], [-3.57, -0.56, 29.22], [-4.65, 0.57, 27.07], [-5.1, -0.94, 24.89], [-3.61, -0.59, 22.8], [-4.69, 0.35, 20.45], [-2.48, 8.08, 31.34], [-0.96, 8.46, 29.22], [-2.05, -0.19, 27.07], [-2.48, 8.07, 24.9], [-0.93, 8.47, 22.82], [-2.1, -0.23, 20.76], [-1.18, 2.82, 31.34], [-8.13, -1.69, 29.22], [-0.74, 4.33, 27.07], [-1.18, 2.83, 24.89], [-8.14, -1.68, 22.7], [-0.68, 4.4, 20.44], [-7.04, -2.82, 31.34], [-5.52, -2.44, 29.22], [-6.6, -1.31, 27.07], [-7.03, -2.81, 24.88], [-5.51, -2.45, 22.71], [-6.65, -1.37, 20.41], [-4.43, 6.2, 31.34], [-2.92, 6.58, 29.22], [-4.0, -2.07, 27.07], [-4.43, 6.2, 24.87], [-2.87, 6.53, 22.75], [-3.86, -2.19, 20.54], [-1.83, 5.45, 31.34], [-0.31, 5.83, 29.22], [-1.4, 6.96, 27.07], [-1.82, 5.44, 24.88], [-0.27, 5.83, 22.74], [-1.24, 7.04, 20.59], [-0.53, 0.19, 31.34], [-7.48, 5.45, 29.22], [-0.09, 1.69, 27.07], [-0.51, 0.2, 24.9], [-7.46, -4.27, 22.73], [-0.28, 1.78, 20.49], [-6.39, 4.32, 31.34], [-4.87, 4.7, 29.22], [-5.95, 5.83, 27.07], [-6.38, 4.34, 24.87], [-4.85, 4.7, 22.69], [-5.93, 5.89, 20.41], [-8.34, 2.44, 31.34], [-6.82, 2.82, 29.22], [-7.91, 3.95, 27.07], [-8.33, 2.44, 24.9], [-6.82, 2.86, 22.72], [-7.97, 4.14, 20.52]], "relaxed_positions_A": [[-2.82, 1.63, 7.06], [-4.63, 1.65, 8.07], [-1.94, 0.04, 8.06], [-1.89, 3.18, 8.07], [-5.64, 3.25, 9.34], [-6.61, 4.83, 10.59], [-6.53, 1.63, 10.59], [-3.79, 3.3, 10.59], [0.0, 0.0, 11.87], [-1.86, 0.04, 13.17], [-1.93, 3.26, 13.17], [-4.68, 1.59, 13.17], [-2.82, 1.63, 14.46], [-3.79, 3.23, 15.77], [-3.72, -0.0, 15.76], [-0.98, 1.68, 15.76], [-5.65, 3.25, 17.02], [-7.5, 3.14, 18.37], [-4.66, 1.7, 18.38], [-4.75, 4.87, 18.36], [-5.64, 6.51, 7.06], [-7.46, -3.24, 8.07], [-4.76, 4.93, 8.06], [-4.71, -1.71, 8.07], [-8.46, -1.63, 9.34], [-0.97, 4.83, 10.59], [-0.89, 1.63, 10.59], [-6.61, -1.59, 10.59], [-2.82, 4.89, 11.87], [-4.68, 4.93, 13.17], [-4.75, -1.63, 13.17], [-7.5, -3.3, 13.17], [-5.64, 6.51, 14.46], [-6.62, -1.69, 15.75], [-6.54, 4.87, 15.76], [-3.79, 6.57, 15.77], [-8.47, -1.65, 17.05], [-1.84, 3.3, 18.38], [-7.53, -3.3, 18.34], [-7.51, -0.05, 18.33], [-8.46, 1.63, 7.06], [-1.81, 6.53, 8.07], [-7.58, 0.04, 8.06], [-7.54, 3.18, 8.07], [-2.82, 8.14, 9.34], [-3.79, -0.06, 10.59], [-3.71, 6.51, 10.59], [-0.97, 8.19, 10.59], [-5.64, 0.0, 11.87], [-7.5, 0.04, 13.17], [-7.57, 3.26, 13.17], [-1.86, 6.48, 13.17], [-8.46, 1.63, 14.47], [-0.97, 8.1, 15.78], [-0.89, 4.89, 15.76], [-6.59, 1.66, 15.75], [-2.84, -1.61, 17.09], [-4.76, -1.64, 18.35], [-2.02, 6.46, 18.36], [-1.88, -0.01, 18.4], [-3.75, 3.61, 31.42], [-2.24, 3.98, 29.3], [-3.32, 5.11, 27.15], [-3.75, 3.61, 24.95], [-2.25, 3.96, 22.78], [-3.25, 5.07, 20.53], [-5.71, 1.73, 31.42], [-4.19, 2.1, 29.3], [-5.27, 3.23, 27.15], [-5.71, 1.73, 24.96], [-4.22, 2.1, 22.78], [-5.31, 3.25, 20.53], [-3.1, 0.97, 31.42], [-1.59, 1.35, 29.3], [-2.67, 2.48, 27.15], [-3.12, 0.98, 24.98], [-1.6, 1.37, 22.86], [-2.75, 2.36, 20.55], [-7.66, -0.15, 31.42], [-6.14, 0.22, 29.3], [-7.23, 1.35, 27.15], [-7.66, -0.15, 24.96], [-6.16, 0.22, 22.77], [-7.21, 1.38, 20.52], [-5.06, -0.91, 31.42], [-3.54, -0.53, 29.3], [-4.62, 0.6, 27.15], [-5.07, -0.9, 24.98], [-3.57, -0.55, 22.87], [-4.64, 0.45, 20.57], [-2.45, 8.12, 31.42], [-0.94, 8.49, 29.3], [-2.02, -0.15, 27.15], [-2.45, 8.11, 24.98], [-0.91, 8.5, 22.87], [-2.04, -0.17, 20.81], [-1.15, 2.85, 31.42], [-8.1, -1.66, 29.3], [-0.72, 4.36, 27.15], [-1.14, 2.87, 24.97], [-8.11, -1.65, 22.77], [-0.69, 4.41, 20.53], [-7.01, -2.79, 31.42], [-5.49, -2.41, 29.3], [-6.58, -1.28, 27.15], [-7.0, -2.76, 24.96], [-5.48, -2.42, 22.78], [-6.62, -1.31, 20.49], [-4.41, 6.24, 31.42], [-2.89, 6.61, 29.3], [-3.97, -2.03, 27.15], [-4.4, 6.24, 24.96], [-2.86, 6.58, 22.81], [-3.87, -2.08, 20.61], [-1.8, 5.49, 31.42], [-0.28, 5.86, 29.3], [-1.37, 6.99, 27.15], [-1.79, 5.48, 24.96], [-0.27, 5.87, 22.78], [-1.26, 7.08, 20.61], [-0.5, 0.22, 31.42], [-7.45, 5.48, 29.3], [-0.06, 1.73, 27.15], [-0.49, 0.24, 24.98], [-7.43, -4.25, 22.81], [-0.18, 1.79, 20.57], [-6.36, 4.36, 31.42], [-4.84, 4.73, 29.3], [-5.93, 5.86, 27.15], [-6.35, 4.37, 24.96], [-4.84, 4.74, 22.77], [-5.9, 5.92, 20.5], [-8.31, 2.48, 31.42], [-6.8, 2.85, 29.3], [-7.88, 3.98, 27.15], [-8.3, 2.48, 24.97], [-6.79, 2.89, 22.78], [-7.93, 4.12, 20.61]], "largest_force_eV_per_A": 0.07}, "run_times": ["structure search with the learned potential PET-MAD and D3 (138 atoms): 287 s on 16 vCPUs (AMD EPYC).", "r²SCAN+rVV10 relaxation of a slab in our DFT code, 3 runs (60 to 138 atoms): 35 to 422 s each on 16 vCPUs (AMD EPYC).", "r²SCAN+rVV10 single point of a slab in our DFT code (138 atoms): 329 s on 60 vCPUs (Intel Xeon).", "r²SCAN+rVV10 single point of a slab in our DFT code, 2 runs (60 to 78 atoms): 59 to 85 s each on 16 vCPUs (AMD EPYC)."]}